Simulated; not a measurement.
{"formula": "LiAgC2", "space_group": "P-6m2", "property": "electric field gradients and quadrupole couplings", "method": {"name": "r²SCAN", "program": "dft", "known_error": "In our tests on 74 crystals, 83 quadrupole couplings of various elements lay typically 10% from the measured ones, and within 25% four times in five, though small ones can be far off."}, "notes": ["The gradients are for atoms at rest. Vzz is the tensor's principal value of largest size. A coupling is the size of eQVzz/h, for the isotope's tabulated quadrupole moment Q (Stone, IAEA, INDC(NDS)-0833, 2021).", "The remaining notes are on the crystal's structure and ground state.", "In an intermetallic compound, boride, carbide or silicide of a transition metal, the gap in r²SCAN can be too wide as well as too narrow."], "values": {"sites": {"Li": {"Vzz_1e21_V_per_m2": 0.24, "asymmetry": 0.0, "Vzz_axis": "along c", "isotope": "7Li", "quadrupole_coupling_size_MHz": 0.233, "highest_NQR_line_MHz": 0.116}, "Ag": {"Vzz_1e21_V_per_m2": -35.7, "asymmetry": 0.0}, "C": {"Vzz_1e21_V_per_m2": -4.86, "asymmetry": 0.0}}}, "structure": {"cell": {"a": 3.773, "c": 5.316}, "sites": [["Li", "1a", 0, 0, 0], ["Ag", "1d", "1/3", "2/3", 0.5], ["C", "2h", "1/3", "2/3", 0.1165]], "relaxed_in": "r²SCAN", "starting_structure": "a calculated one from the Materials Project"}, "ground_state": {"method": "r²SCAN", "program": "dft", "energy_above_hull_meV_per_atom": 428, "magnetic_order": "none"}, "run_times": {"this_property": ["r²SCAN single point with electric field gradients (4 atoms, 700 k-points): 4 s on 4 vCPUs (Intel Xeon)."]}}